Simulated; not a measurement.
{"formula": "Sc4SeS2", "space_group": "R-3m", "property": "dilute substitutional solute", "of": {"solute": "Al"}, "method": {"name": "r²SCAN supercell, relaxed in a fixed cell and corrected for its strain", "program": "dft", "known_error": "In pure non-magnetic metals, plain r²SCAN missed 22 measured heats of solution by 0.13 eV on average and up to 0.5, 32 changes of volume by 0.6 Å³ and up to 3.8, with transition metals' the worst, and 18 bindings with a vacancy by 0.07 eV and up to 0.2, and all three heats at saturation were 0.3 to 0.7 eV too high; no compound was checked."}, "notes": ["One atom of Al took the place of one of Se or S or Sc in a supercell of 49 atoms that repeats every 9.7 Å, and the atoms were relaxed in the fixed cell. Each of four unlike sites was calculated.", "An element's sites are numbered in the order in which the structure lists them."], "structure": {"cell": {"a": 3.664, "c": 35.756}, "sites": [["Sc", "6c", 0, 0, 0.1302], ["Sc", "6c", 0, 0, 0.2841], ["Se", "3a", 0, 0, 0], ["S", "6c", 0, 0, 0.4223]], "relaxed_in": "r²SCAN", "starting_structure": "a calculated one from the Alexandria database"}, "values": {"replaces": "Se", "heat_of_solution_from_its_element_eV": -0.02, "chemical_potential_of_the_replaced_atom_for_that_heat_from_its_element_eV": -3.82, "heat_of_solution_at_saturation_eV": 1.16, "change_of_volume_Å3_per_solute_atom": 3.4}, "ground_state": {"method": "r²SCAN", "program": "dft", "energy_above_hull_meV_per_atom": 33, "magnetic_order": "none"}, "notes_on_the_results": {"notes": ["Its heat of solution on Se is −0.02 eV, counted from fcc Al (space group Fm-3m). By these energies the host lies above a mixture of other phases, and so can't grow in equilibrium. The conditions that those would set stand in for its growth, with a chemical potential, counted from the element at 0 K, of −3.82 eV for Se. The heat would be 0.09 eV on S, 1.46 eV on Sc1 and 3.35 eV on Sc2. At saturation the heat on Se is 1.16 eV, with chemical potentials, counted from the elements at 0 K, of −1.18 eV for Al and −3.82 eV for Se, in equilibrium with elemental Sc, solid ScS (structure by analogy), solid Sc₂SeS (structure by analogy) and solid Sc₃Al from the Materials Project. That heat depends on how stable solid ScS and solid Sc₂SeS really are, for which only a predicted structure was used. The higher the heat at saturation, the less dissolves. The host lies 33 meV per atom above its competing phases of other formulas, and is taken as level with them for the chemical potentials, which is a convention: setting them by the host and some of those phases could move a heat by many times that much.", "With the Al on Se, relaxing moves the nearest atoms: 6 Sc by 0.05 Å inwards. The Al stays on the site, and as nearest neighbours has 6 Sc at 2.70 Å. By the cell's stress and the host's bulk modulus, each atom of Al would swell the crystal by 3.4 Å³, or 17% of a mean atom's volume. This state has no moments, and no run started with one on the solute.", "On S the Al would change the volume by +8.2 Å³, ends 0.60 Å off the site, and has 6 Sc at 2.67 to 2.79 Å. On Sc1 it would change the volume by +2.7 Å³, ends 1.07 Å off the site, and has 1 S at 2.54 Å and 2 Sc at 2.77 Å. On Sc2 it would change the volume by −1.8 Å³, and has 3 S at 2.45 Å and 3 Se at 2.62 Å.", "No site between the atoms was calculated. Each cell was relaxed again after the Al had been pushed 0.3 Å off its place, so that no symmetry could hold it. That gained no more than 0.02 eV. A lower form may still have been missed. Zero-point motion and the entropy of vibrations are left out."]}, "run_times": {"this_property": ["Choice of a supercell: 3 s on 16 vCPUs (Intel Xeon).", "r²SCAN single point (7 atoms, 1,176 k-points): 35 s on 16 vCPUs (AMD EPYC).", "r²SCAN single point, 10 runs: from 33 s (7 atoms, 1,176 k-points) to 12 min (49 atoms, 168 k-points, spin-polarised) on 16 vCPUs (AMD EPYC), summing to 27 min.", "r²SCAN relaxation in a fixed cell, 13 runs (49 atoms, 18 k-points): from 26 s (4 steps) to 2.7 min (spin-polarised, 6 steps) on 16 vCPUs, summing to 14 min.", "Together these used 11 vCPU-hours.", "Its runs, timed or not, include those on the perfect crystal, but not any shared ones behind its elements' energies and its competing phases."]}}